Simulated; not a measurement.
{"reaction": "Nb(nPr)Cl4 → NbCl4 + nPr", "what": "Loss of nPr from tetrachloro(propyl)niobium as a radical, in the gas", "ligands": {"nPr": "propyl"}, "about": "Each species is calculated as one uncharged molecule in vacuum, in its lowest form found, whatever its form in a real solid, liquid or vapour. Molecules are chosen to fill series, and some have never been made.", "series": ["Loss of X from NbCl4X as a radical, in the gas"], "method": {"program": "The DFT code, in Gaussian basis sets, with all electrons and scalar relativity (X2C).", "structures": "Shapes, conformers and spins were searched with the learned potential OrbMol-v2. The lowest few of each spin were then relaxed in PBE0-D3(BJ), which also gave the harmonic vibrations. That used x2c-TZVPPall on C and H, and the energies' basis on other atoms.", "energies": "Single points on those structures, each with a search for lower electronic states, in x2c-TZVPPall (quadruple zeta from K on) with added diffuse functions, and with no counterpoise correction. Open shells are unrestricted, and so is a singlet where that lowers it. Each species has the spin that is lowest in ωB97M-V, which is the main method. ωB97M(2) is a double hybrid. Its second-order term can fail badly for a partly filled d shell, above all in the first row.", "CCSD(T)": "On restricted Hartree–Fock orbitals, in x2c-TZVPPall, plus MP2's change on going to x2c-QZVPPall with added diffuse functions. Hf to Hg instead have cc-pwCVTZ-PP and cc-pwCVQZ-PP, with core potentials. The valence is correlated, with any shells just under it, and the rest is frozen. It isn't extrapolated to a complete basis.", "thermal_terms": "An ideal gas at 1 bar, of rigid rotors with PBE0-D3(BJ)'s unscaled harmonic vibrations. The entropy of modes under about 100 cm⁻¹ is damped by Grimme's formula. Only one conformer counts, so entropies and free energies of floppy molecules are rough. All the methods share these terms, and the spin–orbit shift.", "charges_and_bond_orders": "Intrinsic charges and spin populations come from the DFT code's own form of intrinsic atomic orbitals, and bond orders are Wiberg–Mayer indices in similar orbitals.", "spin_orbit_coupling": "Its shift is that of self-consistent two-component PBE0, in a triple-zeta basis with spin–orbit core potentials on heavy atoms. A light degenerate radical has its first-order lowering instead, and a free F, Cl or Br atom has its hydride's shift plus that lowering (an atom's from the DFT code's built-in PBE atom)."}, "check_against_measurements": "This reaction counts as unchecked, as the check had too few cases like it. On 30 measured transition metals' bond enthalpies (nearly all to F, Cl or methyl, and none of them to Zr or Hf), ωB97M-V is off by a mean of 18 kJ/mol (4.8%), and passes the marks that were set beforehand.", "check_of_the_search": "Of 139 random reactions that were searched again, with 2.5 times the effort and other random starts, 0 of 263 species and 2 of 32 saddles came out over 4 kJ/mol lower. The largest fall in a barrier was 41 kJ/mol (13%). The reaction enthalpies moved by a mean of 0.1 kJ/mol (0.04%). That leaves out 1 whose repeat hadn't ended.", "products_less_reactants": {"enthalpy_at_298_K_kJ_per_mol": {"ωB97M-V": 147.6, "PBE0-D3(BJ)": 150.9, "r²SCAN-D4": 151.8, "ωB97M(2)": 164.5, "CCSD(T)": 165.4}, "agreement": "The 5 values agree on its sign. They span 18 kJ/mol, or 12% of ωB97M-V's.", "its_parts_kJ_per_mol": {"ωB97M-V electronic energy": 160.2, "spin–orbit shift": -0.2, "PBE0-D3(BJ) zero-point energy": -15.2, "heating to 298 K": 2.8}, "PBE0-D3(BJ)_entropy_at_298_K_J_per_mol_K": 197, "ωB97M-V_Gibbs_energy_at_1_bar_kJ_per_mol": {"298 K": 89, "500 K": 48, "700 K": 8}, "D3(BJ)_dispersion's_part_of_PBE0's_value_kJ_per_mol": 19.8}, "the_broken_bond_in_PBE0-D3(BJ)": {"ligand": "nPr", "distances_Å": {"Nb–C": 2.152}, "bond_order": 0.9, "relaxed_force_constant_N_per_m": 172, "ligand's_intrinsic_charge_e": -0.14, "ligand's_Bader_charge_e": -0.23, "electronic_energy_to_part_the_unrelaxed_fragments_kJ_per_mol": 263, "their_relaxation_afterwards_kJ_per_mol": {"the rest": -73, "the ligand": -26}}, "ceilings_on_the_rate": {"method": "A rough ceiling, as no path was searched: the equilibrium constant, times the rate at which the two products would rejoin if every collision of hard spheres 5 Å across did so, and at most kT/h. A barrier to rejoining, a change of spin or the need to line up makes the real rate lower, perhaps by powers of ten. It's the forward rate alone, in the high-pressure limit, so a small molecule at a reactor's pressure can be far slower, and a surface far faster. The rates aren't checked against measurements, and an error of 10 kJ/mol changes one 8-fold at 300 °C. The methods share their entropies, whose error can be tenfold too, and isn't in the spread.", "200 °C": {"log10_of_the_rate_per_s": {"ωB97M-V": 3.9, "PBE0-D3(BJ)": 3.5, "r²SCAN-D4": 3.4, "ωB97M(2)": 2.0, "CCSD(T)": 1.9}, "spread_across_methods_in_powers_of_ten": 2.0, "in_ωB97M-V": {"set_by": "the products' parting", "ΔH_kJ_per_mol": 147, "log10_of_the_prefactor_of_exp(−ΔH/RT)_per_s": 20.1}}, "300 °C": {"log10_of_the_rate_per_s": {"ωB97M-V": 6.7, "PBE0-D3(BJ)": 6.4, "r²SCAN-D4": 6.3, "ωB97M(2)": 5.2, "CCSD(T)": 5.1}, "spread_across_methods_in_powers_of_ten": 1.6, "in_ωB97M-V": {"set_by": "the products' parting", "ΔH_kJ_per_mol": 146, "log10_of_the_prefactor_of_exp(−ΔH/RT)_per_s": 20.0}}, "400 °C": {"log10_of_the_rate_per_s": {"ωB97M-V": 8.7, "PBE0-D3(BJ)": 8.4, "r²SCAN-D4": 8.4, "ωB97M(2)": 7.4, "CCSD(T)": 7.3}, "spread_across_methods_in_powers_of_ten": 1.4, "in_ωB97M-V": {"set_by": "the products' parting", "ΔH_kJ_per_mol": 145, "log10_of_the_prefactor_of_exp(−ΔH/RT)_per_s": 19.9}}}, "species": [{"species": "Nb(nPr)Cl4", "name": "tetrachloro(propyl)niobium", "formula": "C3H7Cl4Nb", "spin": "singlet", "starts_relaxed": {"by the learned potential": 32, "by DFT, until clearly higher": 2}, "in_PBE0-D3(BJ)": {"bonds_to_the_centre": [{"ligand": "nPr", "count": 1, "distances_Å": {"Nb–C": 2.152}, "bond_order": 0.9, "relaxed_force_constant_N_per_m": 172, "ligand's_intrinsic_charge_e": -0.14}, {"ligand": "Cl", "count": 2, "distances_Å": {"Nb–Cl": 2.314}, "bond_order": 0.93, "relaxed_force_constant_N_per_m": 209, "ligand's_intrinsic_charge_e": -0.32}, {"ligand": "Cl", "count": 1, "distances_Å": {"Nb–Cl": 2.279}, "bond_order": 1.02, "relaxed_force_constant_N_per_m": 235, "ligand's_intrinsic_charge_e": -0.28}, {"ligand": "Cl", "count": 1, "distances_Å": {"Nb–Cl": 2.262}, "bond_order": 1.06, "relaxed_force_constant_N_per_m": 256, "ligand's_intrinsic_charge_e": -0.25}], "angles_degrees": {"C–Nb–Cl": [84, 118, 120], "Cl–Nb–Cl": [92, 94, 95, 122, 167]}, "centre's_charge_e": {"intrinsic": 1.31, "Bader": 2.32}, "dipole_moment_D": 2.0, "highest_filled_level_eV": -8.23, "orbital_gap_eV": 4.56, "zero_point_energy_kJ_per_mol": 259.8, "entropy_at_298_K_J_per_mol_K": 468, "strongest_harmonic_infrared_bands_[cm⁻¹,km/mol]": [[395, 256], [443, 121], [1156, 22], [3047, 40], [3127, 38]], "atoms_Å": "Nb 0.000 0.000 0.000; C -1.484 0.557 -4.124; C -0.580 0.410 -2.906; C -1.389 0.192 -1.633; H -2.158 1.408 -4.008; H -2.094 -0.338 -4.266; H -0.895 0.712 -5.030; H 0.103 -0.430 -3.065; H 0.039 1.307 -2.808; H -1.982 -0.721 -1.691; H -2.046 1.039 -1.430; Cl -0.023 -2.241 -0.575; Cl 2.244 0.137 -0.374; Cl -0.188 2.304 0.101; Cl -0.846 -0.335 2.070"}}, {"species": "NbCl4", "name": "niobium tetrachloride", "formula": "Cl4Nb", "spin": "doublet", "⟨S²⟩_in_ωB97M-V": 0.753, "starts_relaxed": {"by the learned potential": 16, "by DFT, until clearly higher": 5}, "in_PBE0-D3(BJ)": {"bonds_to_the_centre": [{"ligand": "Cl", "count": 4, "distances_Å": {"Nb–Cl": 2.266}, "bond_order": 1.05, "relaxed_force_constant_N_per_m": 267, "ligand's_intrinsic_charge_e": -0.29}], "angles_degrees": {"Cl–Nb–Cl": [106, 118]}, "centre's_charge_e": {"intrinsic": 1.18, "Bader": 2.12}, "centre's_intrinsic_spin_population": 0.91, "dipole_moment_D": 0.0, "highest_filled_level_eV": -6.36, "orbital_gap_eV": 2.58, "zero_point_energy_kJ_per_mol": 13.0, "entropy_at_298_K_J_per_mol_K": 378, "strongest_harmonic_infrared_bands_[cm⁻¹,km/mol]": [[109, 4], [415, 103], [442, 233]], "atoms_Å": "Nb 0.000 0.000 0.000; Cl 0.593 -2.025 -0.827; Cl -2.192 0.345 0.462; Cl 0.523 1.496 -1.620; Cl 1.076 0.185 1.986"}}, {"species": "nPr", "name": "propyl radical", "formula": "C3H7", "smiles": "[CH2]CC", "spin": "doublet", "⟨S²⟩_in_ωB97M-V": 0.753}], "run_times": ["search over shapes, conformers and spins, with the learned potential OrbMol-v2, 3 runs (5 to 15 atoms): 22 to 121 s each on 4 vCPUs (AMD EPYC).", "PBE0-D3(BJ) relaxations and vibrations, in the DFT code (15 atoms): 535 s on 8 vCPUs (AMD EPYC).", "single points in four functionals, with PBE0's charges and bond orders, in the DFT code (15 atoms): 193 s on 8 vCPUs (AMD EPYC).", "PBE0-D3(BJ) relaxations and vibrations, in the DFT code, 2 runs (5 to 10 atoms): 15 to 1,064 s each on 4 vCPUs (AMD EPYC).", "single points in four functionals, with PBE0's charges and bond orders, in the DFT code, 2 runs (5 to 10 atoms): 35 to 100 s each on 4 vCPUs (AMD EPYC).", "PBE0 single points without and with spin–orbit coupling, in the DFT code (15 atoms): 23 s on 8 vCPUs (AMD EPYC).", "CCSD(T) in a triple-zeta basis, and MP2 in a quadruple-zeta one, in the DFT code (15 atoms): 524 s on 16 vCPUs (AMD EPYC).", "PBE0 single points without and with spin–orbit coupling, in the DFT code, 2 runs (5 to 10 atoms): 13 to 57 s each on 4 vCPUs (AMD EPYC).", "CCSD(T) in a triple-zeta basis, and MP2 in a quadruple-zeta one, in the DFT code, 2 runs (5 to 10 atoms): 22 to 465 s each on 8 vCPUs (AMD EPYC).", "PBE0-D3(BJ) single points of the two unrelaxed fragments, in the DFT code (5 atoms): 21 s on 4 vCPUs (AMD EPYC)."]}